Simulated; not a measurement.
{"formula": "La5As2O10Cl", "space_group": "C2/m", "property": "relaxed structure and formation energy", "method": {"name": "r²SCAN", "program": "dft", "known_error": "On oxides and halides in our tests, it missed measured formation enthalpies by 0.07 eV per atom and volumes by 1% on average. Its competing phases and elements may have used any of our builds. Put on one zero, their energies agreed within 0.13 meV per atom in nine of ten, but about one magnetic run in fifty ended in another state."}, "notes": ["A learned potential took the relaxation's first steps, and DFT finished it. No distortion of lower symmetry was looked for, except any that an order of spins or orbitals brings, so the crystal may be unstable against one.", "The hull is built from a list of measured and predicted phases of these elements, in the same method. Most of those were relaxed by a learned potential and then loosely by DFT, which in a few left the potential's cell as it was.", "A label such as La1 counts that element's sites, in the structure's order.", "Our list of phases has no other structure of this formula, so none was compared.", "The gap in r²SCAN is typically 20 to 30% too narrow, by our tests."], "values": {"formation_energy_eV_per_atom": -3.121, "energy_above_hull_meV_per_atom": 0, "cohesive_energy_eV_per_atom": 6.18, "band_gap_eV": 3.63, "gap_is_direct": false, "least_direct_gap_eV": 3.73, "density_g_per_cm3": 5.71, "volume_Å3_per_atom": 16.81, "magnetic_order": "none", "dimensions_of_bonding": 3, "is_polar": false, "nearest_neighbours_Å": {"As–O": 1.76, "La–O": 2.33, "O–Cl": 3.33}, "neighbours": {"La1": "8 O (4 at 2.49 and 4 at 2.56 Å) [LaO₈ cube]", "La2": "6 O (2 at 2.40, 2 at 2.41 and 2 at 2.60 Å) and 1 Cl at 3.41 Å", "La3": "6 O at 2.33 to 2.68 Å and 2 Cl at 3.46 Å", "As": "3 O (1 at 1.76 and 2 at 1.79 Å) [AsO₃ trigonal pyramid]", "O1": "1 As at 1.76 Å and 2 La at 2.40 and 2.68 Å", "O2": "4 La at 2.33 to 2.49 Å", "O3": "1 As at 1.79 Å and 3 La (1 at 2.55, 1 at 2.56 and 1 at 2.60 Å)", "Cl": "4 O at 3.33 Å and 6 La (2 at 3.41 and 4 at 3.46 Å)"}, "shortest_distances_of_other_pairs_Å": {"La–As": 3.38, "La–La": 3.79}, "lowest_mixture_of_other_formulas": [{"formula": "La3As2O7Cl", "space_group": "P4_2/mnm", "share_of_atoms": 0.722, "formation_energy_eV_per_atom": -2.876, "structure_is_from": "the Materials Project"}, {"formula": "La2O3", "space_group": "P-3m1", "share_of_atoms": 0.278, "formation_energy_eV_per_atom": -3.683, "structure_is_from": "the Materials Project"}], "energy_above_that_mixture_meV_per_atom": -21}, "structure": {"cell": {"a": 12.773, "b": 5.76, "c": 9.264, "beta": 117.41}, "sites": [["La", "2a", 0, 0, 0], ["La", "4i", 0.2489, 0, 0.8649], ["La", "4i", 0.5014, 0, 0.2938], ["As", "4i", 0.2167, 0, 0.3879], ["O", "4i", 0.3541, 0, 0.3856], ["O", "8j", 0.1204, 0.2546, 0.917], ["O", "8j", 0.1423, 0.2319, 0.2487], ["Cl", "2c", 0, 0, 0.5]], "relaxed_in": "r²SCAN", "before_relaxation": {"source": "a guess, made by putting other elements into another crystal's structure, and relaxing or resizing it with learned potentials", "space_group": "C2/m", "cell": {"a": 12.677, "b": 5.758, "c": 9.231, "beta": 116.81}, "sites": [["La", "2a", 0, 0, 0], ["La", "4i", 0.2494, 0, 0.8638], ["La", "4i", 0.4999, 0, 0.2929], ["As", "4i", 0.2154, 0, 0.3894], ["O", "4i", 0.3551, 0, 0.391], ["O", "8j", 0.1212, 0.2545, 0.9176], ["O", "8j", 0.1422, 0.2317, 0.2491], ["Cl", "2c", 0, 0, 0.5]]}}, "notes_on_the_results": {"notes": ["Through its 8 O, La1 shares edges with 10 La and 2 As. Through its 6 O and 1 Cl, La2 shares edges with 9 La, and corners with 3 La and 2 As. Through its 6 O and 2 Cl, La3 shares a face with 1 La, edges with 6 La, and corners with 6 La and 4 As. Through its 3 O, As shares an edge with 1 La, and corners with 6 La.", "The formation energy is relative to double hcp La, black As (not its usual form), O₂ molecules and Cl₂ molecules.", "The relaxed crystal is itself among the listed phases, one built by analogy with a form of Pr₅As₂O₁₀Cl.", "No moments survive from a start with parallel spins.", "The band gap is indirect, from the zone-boundary point k = (0.5, 0.5, 0) to Γ. The least direct gap lies at Γ. Here k is in the reciprocal axes of the conventional cell."]}, "run_times": {"relaxation_and_ground_state": ["The learned potential PET-MAD, first guess at the structure, which DFT may not use (18 atoms): 11 s on 4 vCPUs (AMD EPYC).", "r²SCAN single point (18 atoms, 36 k-points, spin-polarised): 22 s on 4 vCPUs (Intel Xeon).", "r²SCAN single point (18 atoms, 162 k-points): 6 s on 16 vCPUs (AMD EPYC).", "r²SCAN relaxation (18 atoms, 36 k-points, 6 steps): 12 s on 16 vCPUs (Intel Xeon).", "r²SCAN single point with band energies, 2 runs (18 atoms, 36 k-points): 6 s (bands at 38 k-points) and 28 s (bands at 78 k-points) on 16 vCPUs.", "Together these used 16 vCPU-minutes."]}}